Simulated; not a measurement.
{"formula": "SrAl4S7", "space_group": "Pmn2_1", "property": "second-order optical susceptibility", "method": {"name": "r²SCAN perturbation theory to third order, for the electrons at low frequency with the ions held", "program": "The DFT code, with our own scripts for the figures over directions", "known_error": "In our tests on 17 crystals with gaps over 1.5 eV in r²SCAN, a main entry was typically 15% from the one measured with infrared light and at worst 3 times it, in NaNO₂, and small entries were far rougher."}, "notes": ["The response has local fields but no excitons, and keeps r²SCAN's own gap, which is about 3.9 eV on its k-mesh, though a mesh can miss the band edges.", "d is half of χ⁽²⁾, in Voigt's notation with x, y and z along a, b and c. Symmetry, and Kleinman's at low frequency, gives the entries that aren't listed, and all change sign in the inverted crystal.", "A powder's d is Kurtz and Perry's root mean square over orientations, which ignores phase matching. The largest d is a size, without its sign.", "Miller's ratio is the powder's d over the cube of the mean linear susceptibility.", "The remaining notes are on the crystal's structure and ground state.", "The gap in r²SCAN is typically 20 to 30% too narrow, by our tests."], "values": {"powder_d_pm_per_V": 2.37, "largest_d_with_pump_and_harmonic_polarised_alike_pm_per_V": 5.12, "light_polarised_for_that_d": "along c", "d_pm_per_V": {"d33": -5.12, "d31": 1.87, "d32": 1.78}, "refractive_indices_for_light_polarised": {"along a": 2.099, "along b": 2.084, "along c": 2.08}, "miller_ratio_pm_per_V": 0.063}, "structure": {"cell": {"a": 14.989, "b": 6.253, "c": 5.93}, "sites": [["Sr", "2a", 0, 0.1087, 0], ["Al", "4b", 0.1196, 0.662, 0.3215], ["Al", "4b", 0.248, 0.1774, 0.3348], ["S", "2a", 0, 0.8427, 0.4415], ["S", "4b", 0.1164, 0.3177, 0.4188], ["S", "4b", 0.1196, 0.7047, 0.9458], ["S", "4b", 0.248, 0.826, 0.4465]], "relaxed_in": "r²SCAN", "starting_structure": "a calculated one from the Alexandria database"}, "ground_state": {"method": "r²SCAN", "program": "dft", "energy_above_hull_meV_per_atom": 42, "magnetic_order": "none"}, "run_times": {"this_property": ["r²SCAN DFPT Raman tensors and χ⁽²⁾ with their ground state (24 atoms, 18 k-points, 32-point k-mesh for the density and further k-points of its own for the field's response): 5.9 min on 16 vCPUs (Intel Xeon)."]}}